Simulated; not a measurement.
{"formula": "Sr2YCu2NiO7", "space_group": "Ima2", "property": "refractive index and optical absorption", "method": {"name": "r²SCAN+U by independent particles, moved to HSE06's gap, without excitons, local fields, phonons or spin–orbit coupling", "program": "dft", "known_error": "We have no test on magnets, and in our tests on 54 other crystals with direct gaps over 1.2 eV, it missed the refractive index measured below the gap by 3% on average."}, "notes": ["HSE06 can hold up moments and open a false gap in a compound that is really a metal, as many with one d electron or a mixed valence are.", "The onsets share the error of HSE06's gap. In our tests on 44 magnetic insulators of 3d metals, HSE06 missed the measured gap, mostly an edge of absorption, by 0.7 eV on average, and was usually too wide.", "Coordinates of k are in the reciprocal axes of the conventional cell.", "The remaining notes are on the crystal's structure and ground state.", "r²SCAN binds monovalent Cu in oxides too weakly against divalent Cu and the metal, by about 0.1 eV for each Cu atom in our test against measurement. So it makes Cu₂O unstable against CuO and Cu, though the real one is stable.", "r²SCAN+U can choose the wrong magnetic order, or give one to a crystal that really has none."], "caution": "Some of these results are doubtful; see the notes after them.", "structure": {"cell": {"a": 22.705, "b": 5.45, "c": 5.381}, "sites": [["Sr", "8c", 0.152, 0.0104, 0], ["Y", "4a", 0, 0, 0.0021], ["Cu", "8c", 0.0735, 0.5, 0.0026], ["Ni", "4b", 0.25, 0.5685, 0.9578], ["O", "4b", 0.25, 0.6193, 0.6116], ["O", "8c", 0.0621, 0.247, 0.2499], ["O", "8c", 0.0651, 0.7481, 0.2548], ["O", "8c", 0.1742, 0.0379, 0.5199]], "relaxed_in": "r²SCAN+U (U = 2.4 eV on Ni)", "starting_structure": "a calculated one from the Alexandria database"}, "values": {"refractive_index_at_long_wavelengths": 2.41, "electronic_permittivity": 5.83, "refractive_index_at_589_nm": 2.89, "refractive_index_at_589_nm_by_polarisation": {"along a": 2.88, "along b": 2.89, "along c": 2.88}, "birefringence_at_long_wavelengths": 0.008, "birefringence_at_589_nm": 0.009, "abbe_number": null, "onset_of_direct_absorption_at_1_per_μm_eV": 2.35, "onset_above_band_gap_eV": 0.2, "onset_of_direct_absorption_at_10_per_μm_eV": 2.6, "direct_absorption_at_589_nm_per_μm": 0, "efficiency_of_an_ideal_solar_cell_0.5_μm_thick_by_direct_absorption_percent": 14.9}, "ground_state": {"method": "r²SCAN+U", "program": "dft", "energy_above_hull_meV_per_atom": 60, "magnetic_order": "antiferromagnetic"}, "notes_on_the_results": {"notes": ["Every transition is moved up by 1.39 eV, which makes the least direct gap 2.22 eV, as in HSE06. The band gap in HSE06 is 2.15 eV, and without phonons nothing is absorbed between the two.", "The transition across r²SCAN+U's least direct gap, at a point near k = (0, 0.48, 0), is weak: its Kane energy 2|p|²/m is 0.02 eV, as a mean over polarisations (0.00 along a, 0.00 along b and 0.07 along c). The first transition at that point whose mean Kane energy is 1 eV or more lies 0.51 eV higher.", "The polarisations' onsets lie close together: their spread, from where one reaches 1 per μm to where all do, is 0.02 eV.", "Up to 9 eV, the mean ε₂, smoothed by 0.1 eV, has peaks of 15 at 2.8 eV, 2.1 at 5.0 eV and 2.4 at 5.9 eV.", "The mean index rises by 1.0377 from 656 to 486 nm, for an Abbe number of 1.8, which doesn't count, since the crystal absorbs at or near those wavelengths.", "Sunlight (AM1.5G) offers 11.6 mA/cm² above the band gap of 2.15 eV, of which a film 500 nm thick on a mirror, with no reflection at its front, absorbs 8.8 by direct transitions. With only the radiative loss of a perfect absorber with that gap, a film's efficiency would be 14.9%. That is as uncertain as the absorption near the edge.", "The shift exceeds the gap that it corrects, so the strength of the absorption near the edge is uncertain. Where that absorption is strong, the index is uncertain too, even at long wavelengths. In a magnet one shift for all transitions is crude, and those within an ion's own shell, which colour many such crystals, are missing.", "The remaining notes are on the crystal's structure and ground state.", "The crystal has moments on Cu, which has no U, and in our tests on such compounds the gap in r²SCAN+U was typically a third of HSE06's."]}, "run_times": {"this_property": ["HSE06 single point with band energies (26 atoms, 25 k-points, bands at 9 k-points, spin-polarised): 2.5 min on 16 vCPUs (AMD EPYC).", "r²SCAN+U single point with independent-particle optics (26 atoms, 147 k-points, 243 bands, k·p interpolation between the k-points, spin-polarised): 3.9 min on 16 vCPUs (AMD EPYC).", "r²SCAN+U single point with independent-particle optics (26 atoms, 147 k-points, 1 k-point for the optics, 73 empty bands, spin-polarised): 4.1 min on 16 vCPUs (AMD EPYC).", "Together these used 2.8 vCPU-hours."]}}